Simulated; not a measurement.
{"material": "amorphous Si₀.₆Ca₀.₄O₁.₆ on monolayer MoS₂", "family": "amorphous insulators on monolayer channels", "design": {"channel": "MoS2", "host": "Si", "guest": "Ca", "share": 0.4, "nitrogen": 0}, "what": "one cell of amorphous Si₀.₆Ca₀.₄O₁.₆", "formula": "Ca18O72Si27", "method": "Quenched from the melt with the learned potential PET-MAD, which also gave the vibrations, and relaxed with its cell in r²SCAN (our DFT code). The gap with vibrations is from one snapshot, so its difference from the gap at rest is noisy. A gap is at Γ. It passes over one filled level for every 20 anions, and up to as many empty ones that are spread over fewer than ten atoms. The optical permittivity is from r²SCAN in VASP.", "check_against_measurements": {"summary": "This method failed its check, against 20 barriers for holes by photoemission on MoS₂ and WS₂ of one or more layers. A change of insulator was 1.31 eV off (root mean square), where 0.5 was allowed and predicting no change gives 1.28. The values were 1.0 eV off, and the worst, one each of TiO₂ and ZnO, 2.5 eV. Three changes of channel on silica were 0.95 eV off, against 0.57. Six conduction edges by internal photoemission were from 0.4 eV too low to 1.4 eV too high. These figures are from before hydrogen was tethered to the anions in the melt. The channel's gap, which the barrier for electrons subtracts, is unchecked, as are the density, the permittivity and the bonds.", "properties": {}}, "caveats": ["By our own rule, a cell is partly crystallised if its cations' strongest Bragg peak is over half a perfect crystal's. Glassy ones have 0.15 to 0.4 of it, and some lie between.", "The hybrid's gaps of these glasses can miss those of real films by about 2 eV either way. Silica's is 9.9 eV against a measured 8.9 (Afanas'ev and Stesmans, 2000)."], "quench_ps": 14.1, "partly_crystallised": false, "density_g_cm3": 2.608, "optical_permittivity_zz": 2.49, "gap_ev": {"r2scan": 4.549, "hse06": 5.634, "dielectric_dependent_pbe0": 7.865, "dielectric_dependent_pbe0_with_vibrations": 7.789}, "cations": {"Ca": {"anions_around": 5.778, "median_bond_angstrom": 2.387}, "Si": {"anions_around": 4.0, "median_bond_angstrom": 1.627}}, "largest_force_left_ev_angstrom": 0.035, "structure_from_learned_potential": {"lattice_angstrom": [[11.931, 0.0, 0.0], [0.0, 11.931, 0.0], [0.0, 0.0, 11.931]], "sites_fractional": [["O", 0.1586, 0.1261, 0.821], ["Ca", 0.923, 0.9694, 0.0924], ["O", 0.316, 0.0575, 0.5783], ["O", 0.7766, 0.4716, 0.1033], ["Ca", 0.0127, 0.8619, 0.7521], ["O", 0.8588, 0.3329, 0.9288], ["Ca", 0.0733, 0.3451, 0.1368], ["O", 0.9929, 0.2643, 0.7606], ["O", 0.8017, 0.6111, 0.5433], ["Ca", 0.6381, 0.0643, 0.0219], ["O", 0.382, 0.5849, 0.3609], ["O", 0.1544, 0.0513, 0.4164], ["O", 0.3456, 0.9228, 0.1868], ["O", 0.6887, 0.0286, 0.3828], ["O", 0.2414, 0.0444, 0.0146], ["O", 0.2468, 0.3905, 0.754], ["O", 0.967, 0.0446, 0.7243], ["O", 0.4499, 0.3137, 0.749], ["Si", 0.5166, 0.973, 0.8189], ["Si", 0.8656, 0.3116, 0.7822], ["O", 0.1664, 0.4734, 0.0176], ["O", 0.4624, 0.0922, 0.8587], ["O", 0.7366, 0.9935, 0.1608], ["O", 0.3019, 0.7184, 0.925], ["O", 0.5133, 0.6491, 0.9237], ["Ca", 0.5788, 0.3871, 0.0981], ["Si", 0.8265, 0.215, 0.0203], ["O", 0.0536, 0.5079, 0.7998], ["Ca", 0.8067, 0.4071, 0.4838], ["Ca", 0.351, 0.2362, 0.8951], ["O", 0.7644, 0.8257, 0.3038], ["Si", 0.285, 0.6638, 0.415], ["O", 0.0008, 0.4433, 0.4373], ["Ca", 0.884, 0.2075, 0.2959], ["Si", 0.7884, 0.4557, 0.9708], ["O", 0.4108, 0.7225, 0.7363], ["O", 0.1841, 0.8391, 0.0617], ["Si", 0.8942, 0.6915, 0.5992], ["O", 0.49, 0.8631, 0.3589], ["Si", 0.0709, 0.5412, 0.4916], ["O", 0.3456, 0.3174, 0.5551], ["O", 0.2881, 0.1439, 0.2548], ["O", 0.8997, 0.6651, 0.7372], ["Si", 0.1542, 0.0202, 0.9091], ["O", 0.6139, 0.7185, 0.513], ["Si", 0.1917, 0.7941, 0.9307], ["O", 0.8972, 0.0057, 0.3071], ["Si", 0.1864, 0.0488, 0.5511], ["O", 0.3289, 0.5332, 0.1475], ["Si", 0.162, 0.108, 0.291], ["Si", 0.3445, 0.6317, 0.6624], ["O", 0.8179, 0.3916, 0.2983], ["O", 0.3214, 0.6967, 0.5446], ["O", 0.8948, 0.8249, 0.5955], ["O", 0.9782, 0.5006, 0.1758], ["Si", 0.2318, 0.9529, 0.1204], ["Si", 0.4227, 0.5859, 0.2268], ["O", 0.1702, 0.5942, 0.4146], ["O", 0.9701, 0.7502, 0.3532], ["O", 0.8085, 0.6187, 0.2641], ["O", 0.1393, 0.4673, 0.5907], ["O", 0.7665, 0.2408, 0.7383], ["Si", 0.7675, 0.9658, 0.2883], ["Si", 0.43, 0.7373, 0.8782], ["O", 0.5742, 0.2147, 0.4669], ["O", 0.8628, 0.4406, 0.7337], ["O", 0.6363, 0.5707, 0.6883], ["Si", 0.9239, 0.5463, 0.795], ["O", 0.4926, 0.9543, 0.6854], ["O", 0.0335, 0.9812, 0.9428], ["Ca", 0.5893, 0.9007, 0.5176], ["Si", 0.3384, 0.2715, 0.2312], ["Ca", 0.9961, 0.9011, 0.446], ["O", 0.9166, 0.7739, 0.1356], ["O", 0.633, 0.5022, 0.4692], ["O", 0.1333, 0.0045, 0.2027], ["O", 0.6675, 0.4394, 0.926], ["O", 0.2675, 0.314, 0.1166], ["O", 0.0775, 0.7366, 0.8968], ["Ca", 0.1729, 0.3153, 0.4622], ["Si", 0.8757, 0.7437, 0.2608], ["Ca", 0.5361, 0.4968, 0.8195], ["Si", 0.8513, 0.4934, 0.2192], ["O", 0.7989, 0.2118, 0.4627], ["O", 0.9293, 0.2202, 0.1072], ["O", 0.8791, 0.5499, 0.9249], ["Si", 0.2916, 0.4412, 0.0529], ["O", 0.7038, 0.2411, 0.0687], ["O", 0.4026, 0.51, 0.6521], ["O", 0.3955, 0.409, 0.9723], ["O", 0.3024, 0.3492, 0.3342], ["O", 0.0161, 0.6429, 0.5608], ["O", 0.2253, 0.6131, 0.7246], ["O", 0.0815, 0.2157, 0.2947], ["Ca", 0.3189, 0.8897, 0.67], ["Ca", 0.4914, 0.3767, 0.4025], ["Ca", 0.4817, 0.1533, 0.6282], ["Si", 0.1616, 0.4929, 0.7229], ["O", 0.6455, 0.9705, 0.8562], ["O", 0.1175, 0.1596, 0.6049], ["O", 0.2086, 0.9063, 0.8438], ["O", 0.2808, 0.7794, 0.3437], ["O", 0.4497, 0.8717, 0.8866], ["O", 0.6695, 0.0654, 0.5917], ["O", 0.1369, 0.9306, 0.5968], ["Ca", 0.6257, 0.6767, 0.3294], ["Ca", 0.7762, 0.0586, 0.7542], ["O", 0.4409, 0.7201, 0.2021], ["O", 0.8221, 0.1014, 0.9498], ["Ca", 0.0331, 0.6311, 0.053], ["Si", 0.3937, 0.8284, 0.2758], ["Si", 0.3613, 0.3772, 0.6719], ["Si", 0.6865, 0.1384, 0.4777], ["Si", 0.6584, 0.6004, 0.5626], ["Si", 0.0523, 0.1461, 0.7276], ["O", 0.4695, 0.2775, 0.2087], ["O", 0.5404, 0.5238, 0.2296]]}, "structure_after_r2scan": {"lattice_angstrom": [[12.067, 0.118, 0.155], [0.118, 11.657, 0.008], [0.155, 0.008, 11.914]], "sites_fractional": [["O", 0.1636, 0.1263, 0.8146], ["Ca", 0.9293, 0.9692, 0.0922], ["O", 0.3172, 0.046, 0.5564], ["O", 0.7697, 0.4682, 0.1055], ["Ca", 0.017, 0.8619, 0.7546], ["O", 0.8604, 0.3299, 0.9283], ["Ca", 0.0735, 0.3342, 0.1244], ["O", 0.0001, 0.2706, 0.7586], ["O", 0.7964, 0.6216, 0.5504], ["Ca", 0.6444, 0.0561, 0.0163], ["O", 0.3782, 0.5874, 0.3599], ["O", 0.1448, 0.0428, 0.4128], ["O", 0.3476, 0.9298, 0.1825], ["O", 0.6889, 0.0329, 0.3791], ["O", 0.2441, 0.0502, 0.0089], ["O", 0.2357, 0.3933, 0.7572], ["O", 0.9727, 0.0473, 0.7231], ["O", 0.4351, 0.2976, 0.7511], ["Si", 0.5208, 0.9715, 0.8299], ["Si", 0.871, 0.3128, 0.7809], ["O", 0.1704, 0.4721, 0.0164], ["O", 0.4822, 0.0845, 0.9034], ["O", 0.7443, 0.9914, 0.1586], ["O", 0.3064, 0.7093, 0.9257], ["O", 0.5141, 0.6329, 0.9213], ["Ca", 0.5777, 0.3811, 0.0956], ["Si", 0.8286, 0.2072, 0.0164], ["O", 0.0484, 0.5214, 0.8036], ["Ca", 0.8097, 0.411, 0.4838], ["Ca", 0.3589, 0.2221, 0.9147], ["O", 0.7634, 0.8231, 0.3065], ["Si", 0.2861, 0.6727, 0.4188], ["O", 0.9985, 0.4593, 0.4391], ["Ca", 0.8852, 0.2031, 0.2944], ["Si", 0.7852, 0.4534, 0.9725], ["O", 0.4145, 0.7188, 0.7369], ["O", 0.1918, 0.8396, 0.0608], ["Si", 0.8837, 0.7043, 0.6072], ["O", 0.4952, 0.8683, 0.3489], ["Si", 0.0658, 0.5571, 0.496], ["O", 0.3345, 0.3105, 0.5595], ["O", 0.287, 0.1443, 0.2658], ["O", 0.8887, 0.6768, 0.7454], ["Si", 0.1591, 0.0208, 0.9052], ["O", 0.6055, 0.7239, 0.5153], ["Si", 0.1982, 0.79, 0.931], ["O", 0.8977, 0.0009, 0.307], ["Si", 0.1869, 0.0417, 0.5436], ["O", 0.3279, 0.5344, 0.1472], ["Si", 0.1601, 0.1084, 0.2916], ["Si", 0.3461, 0.6298, 0.6644], ["O", 0.8195, 0.386, 0.2994], ["O", 0.3283, 0.6989, 0.5466], ["O", 0.8828, 0.8409, 0.6025], ["O", 0.973, 0.4897, 0.1654], ["Si", 0.2359, 0.9567, 0.1157], ["Si", 0.4199, 0.5865, 0.225], ["O", 0.1681, 0.6123, 0.4231], ["O", 0.9639, 0.7434, 0.3616], ["O", 0.8085, 0.6148, 0.2649], ["O", 0.1321, 0.4772, 0.5931], ["O", 0.7773, 0.2409, 0.7331], ["Si", 0.7694, 0.9648, 0.2868], ["Si", 0.4344, 0.7278, 0.879], ["O", 0.5758, 0.2236, 0.4615], ["O", 0.8641, 0.4461, 0.7355], ["O", 0.6278, 0.5588, 0.6817], ["Si", 0.9179, 0.5538, 0.7991], ["O", 0.479, 0.9743, 0.7005], ["O", 0.0403, 0.9828, 0.9416], ["Ca", 0.583, 0.9078, 0.5113], ["Si", 0.3389, 0.2718, 0.2353], ["Ca", 0.9925, 0.9003, 0.4495], ["O", 0.923, 0.7711, 0.1419], ["O", 0.6388, 0.5106, 0.459], ["O", 0.1352, 0.0095, 0.1969], ["O", 0.6684, 0.4354, 0.9252], ["O", 0.2694, 0.3111, 0.1199], ["O", 0.0833, 0.7376, 0.9], ["Ca", 0.1708, 0.3239, 0.4609], ["Si", 0.876, 0.7396, 0.2657], ["Ca", 0.5354, 0.478, 0.816], ["Si", 0.8488, 0.4874, 0.2159], ["O", 0.7995, 0.2117, 0.4641], ["O", 0.9301, 0.2059, 0.1021], ["O", 0.8719, 0.5529, 0.9293], ["Si", 0.2936, 0.4399, 0.0535], ["O", 0.7079, 0.2364, 0.0686], ["O", 0.3984, 0.5018, 0.6558], ["O", 0.3985, 0.4037, 0.9737], ["O", 0.3052, 0.3561, 0.3364], ["O", 0.0088, 0.6584, 0.5709], ["O", 0.2242, 0.6205, 0.7241], ["O", 0.0799, 0.2197, 0.294], ["Ca", 0.3216, 0.8882, 0.6694], ["Ca", 0.4949, 0.3845, 0.3935], ["Ca", 0.4686, 0.1551, 0.6097], ["Si", 0.1558, 0.5016, 0.7247], ["O", 0.652, 0.9592, 0.8444], ["O", 0.1232, 0.1588, 0.5999], ["O", 0.2175, 0.9038, 0.8434], ["O", 0.286, 0.7919, 0.3485], ["O", 0.4578, 0.8627, 0.8927], ["O", 0.6616, 0.068, 0.588], ["O", 0.1394, 0.9247, 0.5983], ["Ca", 0.6233, 0.6763, 0.3285], ["Ca", 0.7785, 0.0525, 0.7409], ["O", 0.4384, 0.7223, 0.1981], ["O", 0.8239, 0.0942, 0.9418], ["Ca", 0.0339, 0.6271, 0.0507], ["Si", 0.3961, 0.8354, 0.2726], ["Si", 0.349, 0.3695, 0.6774], ["Si", 0.6857, 0.1431, 0.4753], ["Si", 0.6549, 0.6034, 0.5608], ["Si", 0.0582, 0.148, 0.7242], ["O", 0.4685, 0.2731, 0.2087], ["O", 0.5364, 0.5201, 0.2298]]}, "run_times": ["r²SCAN and HSE06 on the channel in our DFT code, 2 runs (3 to 12 atoms): 8 to 30 s each on 16 vCPUs (AMD EPYC, Intel Xeon).", "melt, quench and vibrations of the glass with PET-MAD, 6 runs (117 atoms): 1,856 to 2,880 s each on 4 vCPUs (AMD EPYC).", "r²SCAN relaxation of the glass in our DFT code, 6 runs (117 atoms): 149 to 402 s each on 16 vCPUs (AMD EPYC).", "levels of the glass in our DFT code, once with HSE06 and twice with dielectric-dependent PBE0, 6 runs (117 atoms): 276 to 575 s each on 16 vCPUs (AMD EPYC).", "melt and quench of the film with PET-MAD, 16 runs (142 atoms): 2,393 to 6,678 s each on 4 vCPUs (AMD EPYC).", "relaxation of the sheet on the film with PET-MAD and D3, 16 runs (178 atoms): 488 to 1,239 s each on 4 vCPUs (AMD EPYC).", "r²SCAN+rVV10 relaxation of the stack in our DFT code, 16 runs (178 atoms): 70 to 119 s each on 16 vCPUs (AMD EPYC, Intel Xeon)."]}